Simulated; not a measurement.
{"series": "the dangling bonds of one stack, in a stack of SiO₂ on relaxed Si₀.₇₅Ge₀.₂₅(001)", "what_changes": "its site", "about": "These values are gathered from the members' own records, and the series may have further members that aren't given here. A pair of members is compared in the methods that have both. The methods disagree on it if two put it in opposite orders, each by more than any stated margin, and it's otherwise too close to tell if one is within that margin. Signs are counted likewise. A percentage is null where the mean size is within the margin. Agreement between methods doesn't show that they're right.", "quantities": [{"quantity": "the level +1/0, in eV over the valence edge of Si₀.₇₅Ge₀.₂₅", "methods_and_checks": ["Plane-wave PAW DFT, with waves that fade out about a cutoff of 510 eV and end at 561, the one k-point (¼, ¼, ¼) and 0.01 eV of Gaussian smearing. The meta-GGA r²SCAN and the screened hybrid HSE06 each relaxed all the atoms, at a fixed lattice. Each cell is a periodic stack of 200 to 350 atoms or so, and a charge's images are corrected for in a model of layered dielectrics. Each charge has the lowest form that a search found near that site with the charge kept at the defect. Where a level lies outside the stack's gap, one of its charges is only metastable, and may lie several eV over a form that gives its carrier to the bands. A layer's band edges are calculated apart, in the same functional on a k-mesh, and lined up by the potential at its inner atoms. They are the bulk material's, and lack a thin layer's confinement, though a monolayer's are those of the lone sheet. A crystal's have r²SCAN's shift from spin–orbit coupling, which nothing else has, and a glass's lie in the tails of its bands. Against 10 measured levels of dangling bonds at Si and SiC under SiO₂, HSE06 was 0.58 eV off on average (28% of the gap). That failed our check, as it did no better between like cases than predicting no change. On Si its +1/0 levels were on average 0.31 eV too low (28%), and its 0/−1 levels 0.13 eV too high (12%). On SiC those of a C adatom over a second-layer C, which may not be the measured centre, were 2.01 eV too high (62%). Against 46 measured levels of main-group defects in bulk crystals, placed in the middle of such stacks' channels, HSE06 gave a value for 43, and was 0.13 eV off on average (7% of the gap). That missed our marks, but beat predicting no change between like cases. Against 24 measured levels of transition metals placed likewise, HSE06 was 0.18 eV off on average (13% of the gap). That passed our check. Against 9 measured levels in insulators, which are less surely assigned, HSE06 gave a value for 7, and was 0.54 eV off on average (8% of the insulator's calculated gap), mostly too low. That missed our marks, but beat predicting no change between like cases. Against 36 measured valence offsets at insulators, HSE06 was 0.73 eV off on average (36% of their size), mostly too low. That missed our marks, but beat predicting no change between like cases. HSE06's isotropic hyperfine couplings were a median of 22% from 9 measured ones. That missed our marks, but beat predicting no change between like cases. On SiO₂ on relaxed Si₀.₇₅Ge₀.₂₅(001): The alloy's order has two planes of pure Si and two of half Ge in turn, which a trend with depth will follow."], "members": [{"member": "a dangling bond on Ge, backed by three Si, 0.6 Å into the Si₀.₇₅Ge₀.₂₅ from interface 2, relaxed Si₀.₇₅Ge₀.₂₅(001) under SiO₂ (at H109)", "HSE06": -0.33, "HISS": -0.21, "TASK": -0.87, "r²SCAN": -0.61}, {"member": "a dangling bond on Ge, backed by three Si, 0.6 Å into the Si₀.₇₅Ge₀.₂₅ from interface 2, relaxed Si₀.₇₅Ge₀.₂₅(001) under SiO₂ (at H112)", "HSE06": -0.23, "HISS": -0.14, "TASK": -0.56, "r²SCAN": -0.43}, {"member": "a dangling bond on Ge, backed by two Si and one Ge, 0.9 Å into the Si₀.₇₅Ge₀.₂₅ from interface 1, relaxed Si₀.₇₅Ge₀.₂₅(001) under SiO₂ (at H106)", "note": "In r²SCAN the search found a lower electronic state for charge +1, whose energy is given without a relaxation of its own.", "HSE06": -0.27, "HISS": -0.17, "TASK": -0.62, "r²SCAN": -0.36}, {"member": "a dangling bond on Ge, backed by two Si and one Ge, 1.4 Å into the Si₀.₇₅Ge₀.₂₅ from interface 1, relaxed Si₀.₇₅Ge₀.₂₅(001) under SiO₂ (at H107)", "HSE06": 0.16, "HISS": 0.28, "TASK": -0.13, "r²SCAN": -0.11}], "agreement": {"margin": 0.05, "HISS against HSE06": {"on_each_member's_sign": {"agree": 4, "disagree": 0}, "on_each_pair's_order": {"agree": 4, "disagree": 0, "too_close_to_tell": 2}, "mean_difference": 0.108, "mean_absolute_difference_as_percent_of_the_mean_size": 43.4, "mean_absolute_difference_in_changes_between_members_as_percent_of_their_mean_size": 7.3}, "TASK against HSE06": {"on_each_member's_sign": {"agree": 3, "disagree": 1}, "on_each_pair's_order": {"agree": 5, "disagree": 0, "too_close_to_tell": 1}, "mean_difference": -0.378, "mean_absolute_difference_as_percent_of_the_mean_size": 152.5, "mean_absolute_difference_in_changes_between_members_as_percent_of_their_mean_size": 51.0}, "r²SCAN against HSE06": {"on_each_member's_sign": {"agree": 3, "disagree": 1}, "on_each_pair's_order": {"agree": 5, "disagree": 0, "too_close_to_tell": 1}, "mean_difference": -0.21, "mean_absolute_difference_as_percent_of_the_mean_size": 84.8, "mean_absolute_difference_in_changes_between_members_as_percent_of_their_mean_size": 42.4}}}, {"quantity": "the level 0/−1, in eV over the valence edge of Si₀.₇₅Ge₀.₂₅", "methods_and_checks": ["Plane-wave PAW DFT, with waves that fade out about a cutoff of 510 eV and end at 561, the one k-point (¼, ¼, ¼) and 0.01 eV of Gaussian smearing. The meta-GGA r²SCAN and the screened hybrid HSE06 each relaxed all the atoms, at a fixed lattice. Each cell is a periodic stack of 200 to 350 atoms or so, and a charge's images are corrected for in a model of layered dielectrics. Each charge has the lowest form that a search found near that site with the charge kept at the defect. Where a level lies outside the stack's gap, one of its charges is only metastable, and may lie several eV over a form that gives its carrier to the bands. A layer's band edges are calculated apart, in the same functional on a k-mesh, and lined up by the potential at its inner atoms. They are the bulk material's, and lack a thin layer's confinement, though a monolayer's are those of the lone sheet. A crystal's have r²SCAN's shift from spin–orbit coupling, which nothing else has, and a glass's lie in the tails of its bands. Against 10 measured levels of dangling bonds at Si and SiC under SiO₂, HSE06 was 0.58 eV off on average (28% of the gap). That failed our check, as it did no better between like cases than predicting no change. On Si its +1/0 levels were on average 0.31 eV too low (28%), and its 0/−1 levels 0.13 eV too high (12%). On SiC those of a C adatom over a second-layer C, which may not be the measured centre, were 2.01 eV too high (62%). Against 46 measured levels of main-group defects in bulk crystals, placed in the middle of such stacks' channels, HSE06 gave a value for 43, and was 0.13 eV off on average (7% of the gap). That missed our marks, but beat predicting no change between like cases. Against 24 measured levels of transition metals placed likewise, HSE06 was 0.18 eV off on average (13% of the gap). That passed our check. Against 9 measured levels in insulators, which are less surely assigned, HSE06 gave a value for 7, and was 0.54 eV off on average (8% of the insulator's calculated gap), mostly too low. That missed our marks, but beat predicting no change between like cases. Against 36 measured valence offsets at insulators, HSE06 was 0.73 eV off on average (36% of their size), mostly too low. That missed our marks, but beat predicting no change between like cases. HSE06's isotropic hyperfine couplings were a median of 22% from 9 measured ones. That missed our marks, but beat predicting no change between like cases. On SiO₂ on relaxed Si₀.₇₅Ge₀.₂₅(001): The alloy's order has two planes of pure Si and two of half Ge in turn, which a trend with depth will follow."], "members": [{"member": "a dangling bond on Ge, backed by three Si, 0.6 Å into the Si₀.₇₅Ge₀.₂₅ from interface 2, relaxed Si₀.₇₅Ge₀.₂₅(001) under SiO₂ (at H109)", "HSE06": 0.32, "HISS": 0.63, "TASK": 0.09, "r²SCAN": 0.06}, {"member": "a dangling bond on Ge, backed by three Si, 0.6 Å into the Si₀.₇₅Ge₀.₂₅ from interface 2, relaxed Si₀.₇₅Ge₀.₂₅(001) under SiO₂ (at H112)", "HSE06": 0.7, "HISS": 1.03, "TASK": 0.53, "r²SCAN": 0.46}, {"member": "a dangling bond on Ge, backed by two Si and one Ge, 0.9 Å into the Si₀.₇₅Ge₀.₂₅ from interface 1, relaxed Si₀.₇₅Ge₀.₂₅(001) under SiO₂ (at H106)", "note": "In r²SCAN the search found a lower electronic state for charge +1, whose energy is given without a relaxation of its own.", "HSE06": 0.48, "HISS": 0.79, "TASK": 0.33, "r²SCAN": 0.26}, {"member": "a dangling bond on Ge, backed by two Si and one Ge, 1.4 Å into the Si₀.₇₅Ge₀.₂₅ from interface 1, relaxed Si₀.₇₅Ge₀.₂₅(001) under SiO₂ (at H107)", "HSE06": 0.79, "HISS": 1.09, "TASK": 0.68, "r²SCAN": 0.54}], "agreement": {"margin": 0.05, "HISS against HSE06": {"on_each_member's_sign": {"agree": 4, "disagree": 0}, "on_each_pair's_order": {"agree": 6, "disagree": 0}, "mean_difference": 0.313, "mean_absolute_difference_as_percent_of_the_mean_size": 54.6, "mean_absolute_difference_in_changes_between_members_as_percent_of_their_mean_size": 5.5}, "TASK against HSE06": {"on_each_member's_sign": {"agree": 4, "disagree": 0}, "on_each_pair's_order": {"agree": 6, "disagree": 0}, "mean_difference": -0.165, "mean_absolute_difference_as_percent_of_the_mean_size": 28.8, "mean_absolute_difference_in_changes_between_members_as_percent_of_their_mean_size": 23.3}, "r²SCAN against HSE06": {"on_each_member's_sign": {"agree": 4, "disagree": 0}, "on_each_pair's_order": {"agree": 6, "disagree": 0}, "mean_difference": -0.242, "mean_absolute_difference_as_percent_of_the_mean_size": 42.4, "mean_absolute_difference_in_changes_between_members_as_percent_of_their_mean_size": 8.0}}}, {"quantity": "the formation energy of charge +1, in eV, from the site with its H, with atoms exchanged with their elements and the Fermi level at the valence edge of Si₀.₇₅Ge₀.₂₅", "methods_and_checks": ["Plane-wave PAW DFT, with waves that fade out about a cutoff of 510 eV and end at 561, the one k-point (¼, ¼, ¼) and 0.01 eV of Gaussian smearing. The meta-GGA r²SCAN and the screened hybrid HSE06 each relaxed all the atoms, at a fixed lattice. Each cell is a periodic stack of 200 to 350 atoms or so, and a charge's images are corrected for in a model of layered dielectrics. Each charge has the lowest form that a search found near that site with the charge kept at the defect. Where a level lies outside the stack's gap, one of its charges is only metastable, and may lie several eV over a form that gives its carrier to the bands. A layer's band edges are calculated apart, in the same functional on a k-mesh, and lined up by the potential at its inner atoms. They are the bulk material's, and lack a thin layer's confinement, though a monolayer's are those of the lone sheet. A crystal's have r²SCAN's shift from spin–orbit coupling, which nothing else has, and a glass's lie in the tails of its bands. Against 10 measured levels of dangling bonds at Si and SiC under SiO₂, HSE06 was 0.58 eV off on average (28% of the gap). That failed our check, as it did no better between like cases than predicting no change. On Si its +1/0 levels were on average 0.31 eV too low (28%), and its 0/−1 levels 0.13 eV too high (12%). On SiC those of a C adatom over a second-layer C, which may not be the measured centre, were 2.01 eV too high (62%). Against 46 measured levels of main-group defects in bulk crystals, placed in the middle of such stacks' channels, HSE06 gave a value for 43, and was 0.13 eV off on average (7% of the gap). That missed our marks, but beat predicting no change between like cases. Against 24 measured levels of transition metals placed likewise, HSE06 was 0.18 eV off on average (13% of the gap). That passed our check. Against 9 measured levels in insulators, which are less surely assigned, HSE06 gave a value for 7, and was 0.54 eV off on average (8% of the insulator's calculated gap), mostly too low. That missed our marks, but beat predicting no change between like cases. Against 36 measured valence offsets at insulators, HSE06 was 0.73 eV off on average (36% of their size), mostly too low. That missed our marks, but beat predicting no change between like cases. HSE06's isotropic hyperfine couplings were a median of 22% from 9 measured ones. That missed our marks, but beat predicting no change between like cases. On SiO₂ on relaxed Si₀.₇₅Ge₀.₂₅(001): The alloy's order has two planes of pure Si and two of half Ge in turn, which a trend with depth will follow."], "members": [{"member": "a dangling bond on Ge, backed by three Si, 0.6 Å into the Si₀.₇₅Ge₀.₂₅ from interface 2, relaxed Si₀.₇₅Ge₀.₂₅(001) under SiO₂ (at H109)", "HSE06": 1.35, "HISS": 1.31, "r²SCAN": 1.6}, {"member": "a dangling bond on Ge, backed by three Si, 0.6 Å into the Si₀.₇₅Ge₀.₂₅ from interface 2, relaxed Si₀.₇₅Ge₀.₂₅(001) under SiO₂ (at H112)", "HSE06": 1.11, "HISS": 1.1, "r²SCAN": 1.27}, {"member": "a dangling bond on Ge, backed by two Si and one Ge, 0.9 Å into the Si₀.₇₅Ge₀.₂₅ from interface 1, relaxed Si₀.₇₅Ge₀.₂₅(001) under SiO₂ (at H106)", "note": "In r²SCAN the search found a lower electronic state for charge +1, whose energy is given without a relaxation of its own.", "HSE06": 1.27, "HISS": 1.24, "r²SCAN": 1.33}, {"member": "a dangling bond on Ge, backed by two Si and one Ge, 1.4 Å into the Si₀.₇₅Ge₀.₂₅ from interface 1, relaxed Si₀.₇₅Ge₀.₂₅(001) under SiO₂ (at H107)", "HSE06": 0.6, "HISS": 0.59, "r²SCAN": 0.86}], "agreement": {"margin": 0.05, "all methods": {"on_each_member's_sign": {"agree": 4, "disagree": 0}, "on_each_pair's_order": {"agree": 6, "disagree": 0}}, "HISS against HSE06": {"on_each_member's_sign": {"agree": 4, "disagree": 0}, "on_each_pair's_order": {"agree": 6, "disagree": 0}, "mean_difference": -0.0225, "mean_absolute_difference_as_percent_of_the_mean_size": 2.1, "mean_absolute_difference_in_changes_between_members_as_percent_of_their_mean_size": 4.6}, "r²SCAN against HSE06": {"on_each_member's_sign": {"agree": 4, "disagree": 0}, "on_each_pair's_order": {"agree": 6, "disagree": 0}, "mean_difference": 0.182, "mean_absolute_difference_as_percent_of_the_mean_size": 16.9, "mean_absolute_difference_in_changes_between_members_as_percent_of_their_mean_size": 28.6}}}, {"quantity": "the formation energy of charge 0, in eV, from the site with its H, with atoms exchanged with their elements", "methods_and_checks": ["Plane-wave PAW DFT, with waves that fade out about a cutoff of 510 eV and end at 561, the one k-point (¼, ¼, ¼) and 0.01 eV of Gaussian smearing. The meta-GGA r²SCAN and the screened hybrid HSE06 each relaxed all the atoms, at a fixed lattice. Each cell is a periodic stack of 200 to 350 atoms or so, and a charge's images are corrected for in a model of layered dielectrics. Each charge has the lowest form that a search found near that site with the charge kept at the defect. Where a level lies outside the stack's gap, one of its charges is only metastable, and may lie several eV over a form that gives its carrier to the bands. A layer's band edges are calculated apart, in the same functional on a k-mesh, and lined up by the potential at its inner atoms. They are the bulk material's, and lack a thin layer's confinement, though a monolayer's are those of the lone sheet. A crystal's have r²SCAN's shift from spin–orbit coupling, which nothing else has, and a glass's lie in the tails of its bands. Against 10 measured levels of dangling bonds at Si and SiC under SiO₂, HSE06 was 0.58 eV off on average (28% of the gap). That failed our check, as it did no better between like cases than predicting no change. On Si its +1/0 levels were on average 0.31 eV too low (28%), and its 0/−1 levels 0.13 eV too high (12%). On SiC those of a C adatom over a second-layer C, which may not be the measured centre, were 2.01 eV too high (62%). Against 46 measured levels of main-group defects in bulk crystals, placed in the middle of such stacks' channels, HSE06 gave a value for 43, and was 0.13 eV off on average (7% of the gap). That missed our marks, but beat predicting no change between like cases. Against 24 measured levels of transition metals placed likewise, HSE06 was 0.18 eV off on average (13% of the gap). That passed our check. Against 9 measured levels in insulators, which are less surely assigned, HSE06 gave a value for 7, and was 0.54 eV off on average (8% of the insulator's calculated gap), mostly too low. That missed our marks, but beat predicting no change between like cases. Against 36 measured valence offsets at insulators, HSE06 was 0.73 eV off on average (36% of their size), mostly too low. That missed our marks, but beat predicting no change between like cases. HSE06's isotropic hyperfine couplings were a median of 22% from 9 measured ones. That missed our marks, but beat predicting no change between like cases. On SiO₂ on relaxed Si₀.₇₅Ge₀.₂₅(001): The alloy's order has two planes of pure Si and two of half Ge in turn, which a trend with depth will follow."], "members": [{"member": "a dangling bond on Ge, backed by three Si, 0.6 Å into the Si₀.₇₅Ge₀.₂₅ from interface 2, relaxed Si₀.₇₅Ge₀.₂₅(001) under SiO₂ (at H109)", "HSE06": 1.02, "HISS": 1.1, "r²SCAN": 0.99}, {"member": "a dangling bond on Ge, backed by three Si, 0.6 Å into the Si₀.₇₅Ge₀.₂₅ from interface 2, relaxed Si₀.₇₅Ge₀.₂₅(001) under SiO₂ (at H112)", "HSE06": 0.88, "HISS": 0.96, "r²SCAN": 0.83}, {"member": "a dangling bond on Ge, backed by two Si and one Ge, 0.9 Å into the Si₀.₇₅Ge₀.₂₅ from interface 1, relaxed Si₀.₇₅Ge₀.₂₅(001) under SiO₂ (at H106)", "note": "In r²SCAN the search found a lower electronic state for charge +1, whose energy is given without a relaxation of its own.", "HSE06": 1.0, "HISS": 1.07, "r²SCAN": 0.97}, {"member": "a dangling bond on Ge, backed by two Si and one Ge, 1.4 Å into the Si₀.₇₅Ge₀.₂₅ from interface 1, relaxed Si₀.₇₅Ge₀.₂₅(001) under SiO₂ (at H107)", "HSE06": 0.77, "HISS": 0.87, "r²SCAN": 0.74}], "agreement": {"margin": 0.05, "all methods": {"on_each_member's_sign": {"agree": 4, "disagree": 0}, "on_each_pair's_order": {"agree": 5, "disagree": 0, "too_close_to_tell": 1}}, "HISS against HSE06": {"on_each_member's_sign": {"agree": 4, "disagree": 0}, "on_each_pair's_order": {"agree": 5, "disagree": 0, "too_close_to_tell": 1}, "mean_difference": 0.0825, "mean_absolute_difference_as_percent_of_the_mean_size": 9.0, "mean_absolute_difference_in_changes_between_members_as_percent_of_their_mean_size": 10.3}, "r²SCAN against HSE06": {"on_each_member's_sign": {"agree": 4, "disagree": 0}, "on_each_pair's_order": {"agree": 5, "disagree": 0, "too_close_to_tell": 1}, "mean_difference": -0.035, "mean_absolute_difference_as_percent_of_the_mean_size": 3.8, "mean_absolute_difference_in_changes_between_members_as_percent_of_their_mean_size": 6.9}}}, {"quantity": "the formation energy of charge −1, in eV, from the site with its H, with atoms exchanged with their elements and the Fermi level at the valence edge of Si₀.₇₅Ge₀.₂₅", "methods_and_checks": ["Plane-wave PAW DFT, with waves that fade out about a cutoff of 510 eV and end at 561, the one k-point (¼, ¼, ¼) and 0.01 eV of Gaussian smearing. The meta-GGA r²SCAN and the screened hybrid HSE06 each relaxed all the atoms, at a fixed lattice. Each cell is a periodic stack of 200 to 350 atoms or so, and a charge's images are corrected for in a model of layered dielectrics. Each charge has the lowest form that a search found near that site with the charge kept at the defect. Where a level lies outside the stack's gap, one of its charges is only metastable, and may lie several eV over a form that gives its carrier to the bands. A layer's band edges are calculated apart, in the same functional on a k-mesh, and lined up by the potential at its inner atoms. They are the bulk material's, and lack a thin layer's confinement, though a monolayer's are those of the lone sheet. A crystal's have r²SCAN's shift from spin–orbit coupling, which nothing else has, and a glass's lie in the tails of its bands. Against 10 measured levels of dangling bonds at Si and SiC under SiO₂, HSE06 was 0.58 eV off on average (28% of the gap). That failed our check, as it did no better between like cases than predicting no change. On Si its +1/0 levels were on average 0.31 eV too low (28%), and its 0/−1 levels 0.13 eV too high (12%). On SiC those of a C adatom over a second-layer C, which may not be the measured centre, were 2.01 eV too high (62%). Against 46 measured levels of main-group defects in bulk crystals, placed in the middle of such stacks' channels, HSE06 gave a value for 43, and was 0.13 eV off on average (7% of the gap). That missed our marks, but beat predicting no change between like cases. Against 24 measured levels of transition metals placed likewise, HSE06 was 0.18 eV off on average (13% of the gap). That passed our check. Against 9 measured levels in insulators, which are less surely assigned, HSE06 gave a value for 7, and was 0.54 eV off on average (8% of the insulator's calculated gap), mostly too low. That missed our marks, but beat predicting no change between like cases. Against 36 measured valence offsets at insulators, HSE06 was 0.73 eV off on average (36% of their size), mostly too low. That missed our marks, but beat predicting no change between like cases. HSE06's isotropic hyperfine couplings were a median of 22% from 9 measured ones. That missed our marks, but beat predicting no change between like cases. On SiO₂ on relaxed Si₀.₇₅Ge₀.₂₅(001): The alloy's order has two planes of pure Si and two of half Ge in turn, which a trend with depth will follow."], "members": [{"member": "a dangling bond on Ge, backed by three Si, 0.6 Å into the Si₀.₇₅Ge₀.₂₅ from interface 2, relaxed Si₀.₇₅Ge₀.₂₅(001) under SiO₂ (at H109)", "HSE06": 1.33, "HISS": 1.73, "r²SCAN": 1.05}, {"member": "a dangling bond on Ge, backed by three Si, 0.6 Å into the Si₀.₇₅Ge₀.₂₅ from interface 2, relaxed Si₀.₇₅Ge₀.₂₅(001) under SiO₂ (at H112)", "HSE06": 1.58, "HISS": 1.98, "r²SCAN": 1.29}, {"member": "a dangling bond on Ge, backed by two Si and one Ge, 0.9 Å into the Si₀.₇₅Ge₀.₂₅ from interface 1, relaxed Si₀.₇₅Ge₀.₂₅(001) under SiO₂ (at H106)", "note": "In r²SCAN the search found a lower electronic state for charge +1, whose energy is given without a relaxation of its own.", "HSE06": 1.48, "HISS": 1.86, "r²SCAN": 1.23}, {"member": "a dangling bond on Ge, backed by two Si and one Ge, 1.4 Å into the Si₀.₇₅Ge₀.₂₅ from interface 1, relaxed Si₀.₇₅Ge₀.₂₅(001) under SiO₂ (at H107)", "HSE06": 1.56, "HISS": 1.96, "r²SCAN": 1.28}], "agreement": {"margin": 0.05, "all methods": {"on_each_member's_sign": {"agree": 4, "disagree": 0}, "on_each_pair's_order": {"agree": 4, "disagree": 0, "too_close_to_tell": 2}}, "HISS against HSE06": {"on_each_member's_sign": {"agree": 4, "disagree": 0}, "on_each_pair's_order": {"agree": 5, "disagree": 0, "too_close_to_tell": 1}, "mean_difference": 0.395, "mean_absolute_difference_as_percent_of_the_mean_size": 26.6, "mean_absolute_difference_in_changes_between_members_as_percent_of_their_mean_size": 7.2}, "r²SCAN against HSE06": {"on_each_member's_sign": {"agree": 4, "disagree": 0}, "on_each_pair's_order": {"agree": 4, "disagree": 0, "too_close_to_tell": 2}, "mean_difference": -0.275, "mean_absolute_difference_as_percent_of_the_mean_size": 18.5, "mean_absolute_difference_in_changes_between_members_as_percent_of_their_mean_size": 14.5}}}]}